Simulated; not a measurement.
{"formula": "Ti5Si2Te2", "space_group": "Cmce", "property": "electric field gradients and quadrupole couplings", "method": {"name": "r²SCAN", "program": "dft", "known_error": "In our tests on 74 crystals, 83 quadrupole couplings of various elements lay typically 10% from the measured ones, and within 25% four times in five, though small ones can be far off."}, "notes": ["The gradients are for atoms at rest. Vzz is the tensor's principal value of largest size. A coupling is the size of eQVzz/h, for the isotope's tabulated quadrupole moment Q (Stone, IAEA, INDC(NDS)-0833, 2021). A site's number counts its element's sites in the structure's order.", "Spin–orbit coupling is left out, which can move the gradients at and beside Te. In our tests it moved some heavy elements' by next to nothing, and Bi's in Bi₂Se₃ by over half."], "caution": "Some of these results are doubtful; see the notes after them.", "structure": {"cell": {"a": 13.863, "b": 6.769, "c": 6.769}, "sites": [["Ti", "4a", 0, 0, 0], ["Ti", "16g", 0.1177, 0.1658, 0.3302], ["Si", "8f", 0, 0.1273, 0.6251], ["Te", "8d", 0.2058, 0, 0]], "relaxed_in": "r²SCAN", "starting_structure": "a guess, made by putting other elements into another crystal's structure, and relaxing or resizing it with learned potentials"}, "values": {"sites": {"Ti1": {"Vzz_1e21_V_per_m2": 5.47, "asymmetry": 0.08, "Vzz_axis": "along a (towards a neighbouring Te)", "isotope": "49Ti", "quadrupole_coupling_size_MHz": 32.7, "highest_NQR_line_MHz": 7.0}, "Ti2": {"Vzz_1e21_V_per_m2": 0.82, "asymmetry": 0.81, "Vzz_axis": "at 27° to its shortest bond (to Si)", "isotope": "49Ti", "quadrupole_coupling_size_MHz": 4.87, "highest_NQR_line_MHz": 0.972}, "Si": {"Vzz_1e21_V_per_m2": 1.56, "asymmetry": 0.17}, "Te": {"Vzz_1e21_V_per_m2": 7.41, "asymmetry": 0.89}}}, "ground_state": {"method": "r²SCAN", "program": "dft", "energy_above_hull_meV_per_atom": 37, "magnetic_order": "none"}, "notes_on_the_results": {"notes": ["At Si and Te, a coarser mesh of k-points may change the gradient by up to a quarter, or by 0.04 × 10²¹ V/m² where it is small.", "Where the asymmetry is near 1, Vzz's sign and axis say little."]}, "run_times": {"this_property": ["r²SCAN single point with electric field gradients, 2 runs (18 atoms): 14 s (288 k-points) and 23 s (640 k-points) on 16 vCPUs (AMD EPYC)."]}}